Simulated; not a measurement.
{"formula": "SrPdScSe3", "space_group": "Cmcm", "property": "Bader charges", "method": {"name": "r²SCAN, with Bader's analysis of the density", "program": "our DFT code", "known_error": "In our tests on over 100 crystals, our DFT code's and VASP's mean charges of an element differed by 0.01 e in the median, and by about 0.3 e at most, in perchlorates, where our DFT code's match a calculation with all the electrons."}, "notes": ["Sites are numbered by element in the order of the structure's list, and are given only where an element's atoms differ by 0.05 e or more.", "A Bader charge is not an oxidation state: in a salt it's usually smaller, and in an alloy it also counts how the atoms share the space.", "Our own script averages the atoms' charges, and gives any maximum of the density on a bond between two like atoms of a non-metal or metalloid to those atoms.", "Electrons between the atoms, as in an electride, count as an atom's unless the density has a maximum there."], "structure": {"cell": {"a": 3.94, "b": 13.885, "c": 10.134}, "sites": [["Sr", "4c", 0, 0.2408, 0.25], ["Pd", "4c", 0, 0.5255, 0.25], ["Sc", "4a", 0, 0, 0], ["Se", "4c", 0, 0.9166, 0.25], ["Se", "8f", 0, 0.364, 0.5506]], "relaxed_in": "r²SCAN", "starting_structure": "a calculated one from the Open Quantum Materials Database"}, "values": {"mean_charges_e": {"Sr": 1.51, "Pd": -0.13, "Sc": 1.78, "Se": -1.05}, "charges_of_unlike_sites_e": {"Se1": -0.91, "Se2": -1.13}, "mean_basin_volumes_Å3": {"Sr": 19.0, "Pd": 19.5, "Sc": 11.0, "Se": 29.7}}, "ground_state": {"method": "r²SCAN", "program": "our DFT code", "energy_above_hull_meV_per_atom": 114, "magnetic_order": "none"}, "run_times": {"this_property": ["Our DFT code, r²SCAN single point with Bader charges (12 atoms, 320 k-points): 20 s on 16 vCPUs (Intel Xeon)."]}}